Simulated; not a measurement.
{"formula": "BiScO3", "space_group": "C2/c", "property": "point defect", "of": {"defect": "Bi on Sc's site", "site": ["Sc", "4c", 0.25, 0.25, 0]}, "method": {"name": "r²SCAN supercell at one k-point, searched from several starting structures in PBEsol, relaxed in VASP, given its energies by single points in our DFT code, corrected for its size, and set against HSE06's band edges", "program": "VASP 6.6.1 for the supercells' structures, with our DFT code for their energies, our DFT code for the band edges and the permittivity, and pydefect 0.10.1 for the correction", "known_error": "This sort of defect wasn't checked systematically, but donors' levels deeper than 0.1 eV were 0.4 eV from measured ones on average, and anion vacancies' 0.6 eV; formation energies were 0.5 eV off for Schottky and Frenkel pairs, nearly all in halides, and a like calculation of neutral oxygen vacancies was 0.8 eV off. All those tests but the oxygen vacancies' had VASP's energies for the supercells, and not our DFT code's. The cells weren't relaxed again in our DFT code, which would usually change the energies only slightly. A capture's relaxation and emission peak are more sensitive to that."}, "notes": ["Only the nearest neighbours are listed, so longer bonds may be left out. In such a compound of Bi, HSE06's gap may be too wide as well as too narrow, and the levels' depths err with it. The edges' error also passes into the formation energies of charged states, and of those with a shallow or localised carrier.", "The remaining notes are on the crystal's structure and ground state.", "With spin–orbit coupling a gap in r²SCAN is usually too narrow, so it needn't be nearer the real one than the gap without."], "caution": "Some of these results are doubtful; see the notes after them.", "structure": {"cell": {"a": 9.889, "b": 5.834, "c": 10.063, "beta": 108.47}, "sites": [["Bi", "8f", 0.1354, 0.1826, 0.6337], ["Sc", "4c", 0.25, 0.25, 0], ["Sc", "4e", 0, 0.2479, 0.25], ["O", "8f", 0.0809, 0.182, 0.082], ["O", "8f", 0.1474, 0.0317, 0.8344], ["O", "8f", 0.1602, 0.4642, 0.3673]], "relaxed_in": "r²SCAN", "starting_structure": "a calculated one from the Materials Project"}, "values": {"host_band_gap_eV": 3.89, "stable_charges": [2, 0], "further_charges_may_be_stable": true, "transition_levels": [{"charges": "+2/0", "above_valence_band_eV": 1.86, "below_conduction_band_eV": 2.03}], "formation_energy_with_fermi_level_at_valence_band_top_eV": {"+2": -2.49, "+1": -0.34, "0": 1.24}, "formation_energy_with_fermi_level_in_mid_gap_eV": 1.24, "growth_for_these_energies": {"favours_the_defect": "most", "chemical_potentials_from_elements_at_0_K_eV": {"Bi": -1.56, "Sc": -7.99}, "in_equilibrium_with": ["the phases into which the crystal would decompose, in its place", "solid Bi₂O₃ from the Materials Project"]}, "capture_of_a_carrier": {"charge_before": 1, "captures": "hole", "zero_phonon_line_eV": 2.15, "relaxation_energy_eV": 1.13, "mean_phonon_energy_meV": 50, "huang_rhys_factor": null, "classical_barrier_to_nonradiative_capture_eV": 0.23, "emission_peak_if_radiative_eV": 1.02, "emission_width_at_300_K_eV": 0.65}}, "ground_state": {"method": "r²SCAN", "program": "our DFT code", "energy_above_hull_meV_per_atom": 25, "magnetic_order": "none"}, "notes_on_the_results": {"notes": ["Charges from +2 to 0 were calculated, in a supercell of 60 atoms whose images lie 9.9 Å apart. There, at one mean-value k-point, away from Γ, VASP relaxed ten defect structures with PBEsol, and then, with r²SCAN, the best at each charge that the defect held. A relaxation stops, often at its first step in the second functional, once it is predicted to gain under 4 meV more in the first or 8 meV in the second, and that gain is counted. One that runs out of steps may have up to 50 meV left. The size correction (after Kumagai and Oba) uses a static permittivity of 22 to 55 by axis. Of two sites it is on the one that is lowest at a charge of +2, by 0.13 eV in PBEsol. Its other charges were started only there, and on another site its levels may differ.", "Aligned by the mean electrostatic potential, HSE06's valence-band top lies 0.48 eV below r²SCAN's, and its conduction-band bottom 0.19 eV above r²SCAN's, whose gap is 3.21 eV with the supercell's settings. These values leave out spin–orbit coupling, which narrows the ground state's gap by 0.28 eV. Unless it is said below, a deep level stays put while those edges move, so its depth changes by that edge's shift.", "The formation energies and levels are from single points in our DFT code with r²SCAN, at the same k-point, on the structures that VASP relaxed: the perfect cell's and the defect's at charges of +2, +1 and 0. The elements' energies are our DFT code's too, as the chemical potentials are. The structures, the spins, the orbitals that decide which states count and the relaxation that follows a capture are VASP's. So are r²SCAN's own gap and band edges above, and the energy by which the perfect crystal traps a carrier, which therefore compares only roughly with the energies here.", "The level (+2/0) takes more than one electron at once (negative U), and there the charge +1 lies 0.29 eV higher.", "At a charge of +2, it has 6 O at 2.07 to 2.14 Å, where Sc had 6 O at 2.09 to 2.15 Å. At a charge of 0, it has 6 O at 2.23 to 2.35 Å, where Sc had 6 O at 2.09 to 2.15 Å.", "These energies put the crystal 25 meV per atom above its competing phases of other formulas, which is within the functional's error, so it is taken as level with them, which narrows the chemical potentials' range or fixes them.", "At a charge of +1 the defect can capture a hole from the valence-band top, which frees 2.15 eV. The atoms then move, by 7.6 amu^½ Å in mass-weighted distance, and give 1.13 eV to phonons, so the emission peaks at 1.02 eV. Of that relaxation, 0.32 eV is the correction for the cell's size, mostly for the ions' polarisation beyond it. The motion and its forces are only those within the cell. By the forces that set off that motion, the phonons' mean energy is 50 meV, and so the Huang–Rhys factor is 23. That makes the band 0.56 eV wide at half its height in the cold, and 0.65 eV at 300 K. The two states' parabolas cross 0.23 eV up, which is the classical barrier to capture without light. Any error in HSE06's gap passes into these energies. This capture is at the level (+2/+1), 2.15 eV above the valence-band top and 1.74 eV below the conduction-band bottom. That isn't among the levels above, since the state at a charge of +1 misses being stable by 0.29 eV where it comes nearest. In that state, with one unpaired electron and 88% of the atoms' spin on one Bi and six O, it has 6 O at 2.16 to 2.26 Å, where Sc had 6 O at 2.09 to 2.15 Å. Stiff modes rule the phonons' mean energy, and far softer ones the atoms' motion, so that Huang–Rhys factor can't be trusted. The hole is taken from its band's edge, though by this method it first traps itself in this crystal, by 0.54 eV, which would lower the zero-phonon line by as much. In our tests in GaN, this method's emission peaks were 0.15 to 0.9 eV too low.", "No run was made at a negative charge, since the search stops where PBEsol shows no level of the defect's own for more electrons, so such a state isn't ruled out.", "O₂ is taken as no richer than at 1000 K and 1 bar, and all else is at 0 K. With the Fermi level less than 1.24 eV above the valence-band top its energy is below zero, so it would form until it had pushed the Fermi level back.", "The remaining notes are on the crystal's structure and ground state.", "The crystal's relaxation began in space group Cc with 20 atoms in the primitive cell, and ended within 0.03 Å of the higher symmetry of space group C2/c.", "Without spin–orbit coupling, a wide gap in r²SCAN of an oxide of Bi is typically within about 10% of the measured edge of absorption."]}, "run_times": {"this_property": ["Our DFT code, r²SCAN single point, 5 runs: from 11 s (20 atoms, 32 k-points) to 27 s (60 atoms, 1 k-point, spin-polarised, charged cell) on 4 vCPUs, summing to 82 s.", "Our DFT code, r²SCAN single point (20 atoms, 192 k-points): 18 s on 16 vCPUs (AMD EPYC).", "Our DFT code, HSE06 single point with band energies (20 atoms, 24 k-points, bands at 1 k-point): 76 s on 16 vCPUs (AMD EPYC).", "Our DFT code, r²SCAN single point with band energies (20 atoms, 64 k-points, bands at 4 k-points): 17 s on 4 vCPUs (AMD EPYC).", "Our DFT code, r²SCAN DFPT Γ-point phonons, permittivity and Born charges with their ground state (20 atoms, 32 k-points, further k-points of its own for the field's response): 2.5 min on 4 vCPUs (AMD EPYC 9R45).", "Our DFT code, r²SCAN DFPT Γ-point phonons with their ground state (20 atoms, 147 k-points): 7 s on one H100 GPU.", "pydefect, finite-size charge corrections, 9 runs: 2 to 3 s each on 4 vCPUs, summing to 25 s.", "Its runs, timed or not, include those on the perfect crystal, and any on an element, but not those behind its hull of competing phases."]}}